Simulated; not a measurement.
{"material": "P4/mmm MnPt(001) on Pm-3m CuAu₃(100)", "family": "joints between two conductors", "design": {"substrate": "CuAu3", "film": "MnPt", "fit": 1}, "method": "One abrupt interface between two stoichiometric slabs in vacuum, at 0 K, with the film strained to the substrate. Indices are on the axes of each space group's standard setting. Each crystal was relaxed beforehand in r²SCAN+rVV10 in VASP. The learned potential PET-MAD ranked its faces and endings, and with D3 chose the arrangement, and but for magnetic metals and some other magnets set the film's thinning and inner displacements and each slab's far face, which DFT holds as they are. r²SCAN+rVV10 in our DFT code (PAW, 480 eV, dipole correction) relaxed up to 6 Å on each side of the interface, and the same atoms of each slab alone, for up to three pairs of endings. The values are those of the pair with the highest work of separation less the cost of its two cuts, which is the potential's less what the bare slabs gain in DFT.", "check_against_measurements": {"summary": "The works were compared with published values for 30 pairs. The 6 pairs of solid elements, whose values rest on estimated surface energies, were 0.27 J/m² off (root mean square), but the 24 of a metal on a carbide, nitride or boride, mostly measured as liquid drops and then raised by 28% (the median by which the solid metals' calculated surface energies exceed their liquids' measured surface tensions), were 1.3 J/m² too high on average, and their differences hardly beat predicting none (1.15 against 1.26 J/m²). The work functions of 41 faces, nearly all of elements, were 0.31 eV off, and 0.11 eV too low on average. Works between other compounds, and the distance, are unchecked. About a fifth of the library was added after this comparison: most of its magnets, ordered alloys and semimetals, every crystal of over 24 atoms, and those with Pr, Nd or a noble gas.", "properties": {"work of separation": {"bar": "missed, with an error in a change of 1.18 J/m², against a bar of 0.45 and 1.44 for predicting no change", "least_change_taken_as_resolved": "1.45 J/m²"}, "contact potential": {"bar": "missed, with an error in a change of 0.41 eV, against a bar of 0.30 and 0.82 for predicting no change", "least_change_taken_as_resolved": "0.45 eV"}}}, "warnings": ["r²SCAN often makes a magnetic metal's moments too large, as it may MnPt's.", "Nothing tests how far the two crystals would react in time, or whether this interface could be grown. Other faces, endings or oxygen contents can give very different values."], "substrate": {"formula": "CuAu3", "space_group": "Pm-3m", "lattice_lengths_A": [3.999, 3.999, 3.999], "face": "(100)", "cells_in_the_ending": 1, "outer_planes_before_relaxing": "CuAu, Au₂ at 2.0 Å", "on_the_relaxed_bare_face": "each element's outermost atom lies at a depth of 0.0 Å for Au and 0.2 Å for Cu", "bare_work_function_eV": 4.98}, "film": {"formula": "MnPt", "space_group": "P4/mmm", "lattice_lengths_A": [2.826, 2.826, 3.649], "face": "(001)", "cells_in_the_ending": 1, "outer_planes_before_relaxing": "Mn₂, Pt₂ at 1.8 Å", "on_the_relaxed_bare_face": "each element's outermost atom lies at a depth of 0.0 Å for Mn and 1.8 Å for Pt", "note": "The lattice lengths are the unstrained crystal's, and the bare levels the strained film's.", "bare_work_function_eV": 4.48}, "fit": "1 cell of MnPt(001) on 1 of CuAu₃(100), with [1-10] along [010], in 16.0 Å² and 28 atoms; the film is strained by +0.1% and +0.1% in the plane and −0.1% along its normal", "values": {"work_of_separation_J_per_m2": 3.96, "shortest_distance_across_A": 2.69, "contact_potential_eV": -0.5}, "standard_errors": {}, "definitions": {"work_of_separation_J_per_m2": "The energy to part the interface into two relaxed slabs, with the film still strained.", "shortest_distance_across_A": "The shortest distance between an atom of the substrate and one of the film.", "contact_potential_eV": "The film's work function less the substrate's, on the bare faces that join."}, "search": ["the learned potential PET-MAD, with D3's dispersion, relaxed 32 placings of 4 pairs of endings, and has a work of separation of 5.61 J/m² for this one", "CuAu₃ ends, before relaxing and in one cell of its face, in CuAu, Au₂ at 2.0 Å", "MnPt ends, before relaxing and in one cell of its face, in Mn₂, Pt₂ at 1.8 Å", "the potential has no spin, and was given V in place of Mn", "in the search, magnetic MnPt kept its bulk's structure throughout"], "other_endings": ["in the same DFT with CuAu₃ ending in Au₂, CuAu at 2.0 Å, which ranks 0.19 J/m² behind: contact potential −0.59 eV and work of separation 3.78 J/m², with a bare work function of 5.07 eV for CuAu₃ and Mn–Au nearest across (its joined cell's furthest atom, of Cu, moved 0.03 Å)"], "bonding": "shortest distance across 2.69 Å (Mn–Au, the film's atom first); contacts within 1.17 times their covalent radii and 0.7 Å of both atoms' shortest: Mn–Au 25.0 per nm² at 2.69 Å, Mn–Cu 25.0 per nm² at 2.74 Å", "magnetism": ["bulk MnPt is antiferromagnetic, with 4.0 µB on Mn, which came lowest from 6 collinear starts in VASP's r²SCAN before it was relaxed, by 72 meV for each magnetic atom; longer and non-collinear orders weren't tried, and the real crystal's may differ", "in our DFT code's spheres, which differ from VASP's, its magnetic atoms nearest the interface have 4.0 µB on Mn, against 4.2 µB on Mn at the bare face; inside the slab they have 4.0 µB on Mn", "MnPt's cells are counted as magnetic ones, and its slab's moments needn't cancel", "with spins started as in the bulk, the joined cell has 0.0 µB, and its parts 0.0"], "moments_of_the_structures_atoms_bohr_magnetons": [-0.01, 0.01, -0.0, 0.0, -0.0, 0.0, 0.0, 0.0, 0.01, -0.01, 0.0, 0.0, 0.0, 0.0, 4.02, -4.02, 0.0, 0.0, 4.04, -4.04, 0.0, 0.0, 4.02, -4.02, 0.0, 0.0, 4.02, -4.02], "structure": {"cell_A": [[3.999, 0.0, 0.0], [0.0, 3.999, 0.0], [0.0, 0.0, 38.4]], "symbols": "Au Au Cu Au Au Au Cu Au Au Au Cu Au Pt Pt Mn Mn Pt Pt Mn Mn Pt Pt Mn Mn Pt Pt Mn Mn", "substrate_atoms": 12, "positions_from_the_learned_potential_A": [[0.0, 2.0, 6.93], [2.0, 4.0, 6.93], [4.0, 0.0, 8.87], [2.0, 2.0, 8.91], [0.0, 2.0, 10.9], [2.0, 4.0, 10.9], [0.0, 0.0, 12.91], [2.0, 2.0, 12.89], [0.01, 2.0, 14.89], [2.01, 0.0, 14.89], [0.01, 0.0, 16.89], [2.01, 2.0, 16.92], [2.01, 2.0, 31.47], [0.01, 0.0, 31.47], [2.01, 0.0, 29.64], [0.01, 2.0, 29.64], [2.01, 2.0, 27.82], [0.01, 0.0, 27.82], [2.01, 0.0, 26.0], [0.01, 2.0, 26.0], [2.01, 2.0, 24.17], [0.01, 0.0, 24.17], [2.01, 0.0, 22.35], [0.01, 2.0, 22.35], [2.01, 2.0, 20.53], [0.01, 0.0, 20.53], [2.01, 0.0, 18.71], [0.01, 2.0, 18.71]], "relaxed_positions_A": [[0.0, 2.0, 6.93], [2.0, 4.0, 6.93], [4.0, 0.0, 8.87], [2.0, 2.0, 8.91], [0.0, 2.0, 10.9], [2.0, 4.0, 10.9], [0.0, 0.0, 12.9], [2.0, 2.0, 12.89], [0.01, 2.0, 14.88], [2.01, 0.0, 14.88], [0.01, 0.0, 16.85], [2.01, 2.0, 16.92], [2.01, 2.0, 31.49], [0.01, 0.0, 31.49], [2.01, 0.0, 29.66], [0.01, 2.0, 29.66], [2.01, 2.0, 27.84], [0.01, 0.0, 27.84], [2.01, 0.0, 26.02], [0.01, 2.0, 26.02], [2.01, 2.0, 24.2], [0.01, 0.0, 24.2], [2.01, 0.0, 22.38], [0.01, 2.0, 22.38], [2.01, 2.0, 20.54], [0.01, 0.0, 20.53], [2.01, 0.0, 18.73], [0.01, 2.0, 18.73]], "largest_force_eV_per_A": 0.019}, "run_times": ["structure search with the learned potential PET-MAD and D3 (28 atoms): 85 s on 16 vCPUs (AMD EPYC).", "r²SCAN+rVV10 relaxation of a slab in our DFT code, 5 runs (12 to 28 atoms): 23 to 197 s each on 16 vCPUs (AMD EPYC, Intel Xeon).", "r²SCAN+rVV10 single point of a slab in our DFT code, 5 runs (12 to 28 atoms): 9 to 158 s each on 16 vCPUs (AMD EPYC, Intel Xeon)."]}